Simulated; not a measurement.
{"formula": "RbSbBr6", "space_group": "C2/c", "property": "Bader charges", "method": {"name": "r²SCAN+rVV10, with Bader's analysis of the density", "program": "our DFT code", "known_error": "In our tests on over 100 crystals, our DFT code's and VASP's mean charges of an element differed by 0.01 e in the median, and by about 0.3 e at most, in perchlorates, where our DFT code's match a calculation with all the electrons."}, "notes": ["A Bader charge is not an oxidation state: in a salt it's usually smaller, and in an alloy it also counts how the atoms share the space.", "Our own script averages the atoms' charges, and gives any maximum of the density on a bond between two like atoms of a non-metal or metalloid to those atoms.", "The values leave out spin–orbit coupling.", "The remaining notes are on the crystal's structure and ground state.", "The gap of a halide in r²SCAN+rVV10 is typically 25 to 35% too narrow, by our tests."], "caution": "The crystal's structure or ground state is in some doubt; see the notes after the results.", "values": {"mean_charges_e": {"Rb": 0.88, "Sb": 1.83, "Br": -0.45}, "mean_basin_volumes_Å3": {"Rb": 29.4, "Sb": 15.1, "Br": 35.6}}, "structure": {"cell": {"a": 12.614, "b": 6.615, "c": 12.56, "beta": 100.02}, "sites": [["Rb", "4e", 0, 0.0859, 0.25], ["Sb", "4c", 0.25, 0.25, 0], ["Br", "8f", 0.074, 0.3939, 0.8881], ["Br", "8f", 0.1457, 0.0702, 0.5353], ["Br", "8f", 0.2043, 0.4147, 0.1725]], "relaxed_in": "r²SCAN+rVV10", "starting_structure": "a calculated one from the Alexandria database"}, "ground_state": {"method": "r²SCAN+rVV10", "program": "our DFT code", "energy_above_hull_meV_per_atom": 0, "magnetic_order": "none"}, "notes_on_the_results": {"notes": ["The remaining notes are on the crystal's structure and ground state.", "The crystal's relaxation moved far from the starting structure."]}, "run_times": {"this_property": ["Our DFT code, r²SCAN+rVV10 single point with Bader charges (16 atoms, 72 k-points): 12 s on 16 vCPUs (Intel Xeon)."]}}